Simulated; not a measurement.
{"formula": "ZnIn2CrO6", "space_group": "P1", "property": "effective masses", "method": {"name": "r²SCAN+U without spin–orbit coupling or phonons, as the bare bands' conductivity masses, averaged over each edge's carriers at 300 K", "program": "The DFT code and BoltzTraP2 26.3.1"}, "notes": ["A carrier's mass is the harmonic mean over directions.", "The distance to the next band is the least at one k-point, among the states within 0.1 eV of the edge.", "A density-of-states mass is that of one band with both spins which would hold as many carriers.", "Spin–orbit coupling on its heavy atoms can change the masses markedly.", "The moments are held in their order, which a real crystal may have lost at 300 K. Another order, even of nearly the same energy, can halve or double a heavy mass.", "These masses can depend strongly on the U, and with the same U two codes differed by a quarter in one of our tests. Real carriers in such a crystal may hop as small polarons, which are left out.", "Coordinates of k are in the reciprocal axes of the conventional cell.", "The remaining notes are on the crystal's structure and ground state.", "r²SCAN+U can choose the wrong magnetic order, or give one to a crystal that really has none."], "caution": "Some of these results are doubtful; see the notes after them.", "structure": {"cell": {"a": 5.222, "b": 5.298, "c": 5.549, "alpha": 117.96, "beta": 90.87, "gamma": 119.04}, "sites": [["Zn", "1a", 0, 0, 0], ["In", "1a", 0.2329, 0.4644, 0.6732], ["In", "1a", 0.7437, 0.4678, 0.185], ["Cr", "1a", 0.5258, 0.0393, 0.549], ["O", "1a", 0.1799, 0.9579, 0.3493], ["O", "1a", 0.3216, 0.9576, 0.8336], ["O", "1a", 0.4456, 0.6095, 0.37], ["O", "1a", 0.6406, 0.5238, 0.8294], ["O", "1a", 0.803, 0.2002, 0.3424], ["O", "1a", 0.9044, 0.2229, 0.8379]], "relaxed_in": "r²SCAN+U (U = 1 eV on Cr)", "starting_structure": "a calculated one from the Alexandria database"}, "values": {"electron_mass_mₑ": 6.9, "electron_masses_by_direction_mₑ": {"at 8° from b": 3.1, "at 4° from [111]": 13, "at 11° from [10−1]": 23}, "electron_density_of_states_mass_mₑ": 7.5, "effective_density_of_conduction_states_at_300_K_per_cm3": 5.2e+20, "conduction_bottom_at": "zone-boundary point k = (0.5, 0, −0.5)", "distance_to_the_next_conduction_band_of_its_spin_eV": 1.62, "distance_to_the_conduction_bottom_of_the_other_spin_eV": 1.6, "hole_mass_mₑ": 4.5, "hole_masses_by_direction_mₑ": {"at 18° from [110]": 3.1, "at 3° from [1−1−1]": 4.6, "at 22° from [101]": 7.6}, "hole_density_of_states_mass_mₑ": 5.3, "effective_density_of_valence_states_at_300_K_per_cm3": 3e+20, "valence_top_at": "near k = (−0.4, 0.33, 0.37)", "distance_to_the_next_valence_band_of_its_spin_eV": 0.13, "distance_to_the_valence_top_of_the_other_spin_eV": 0.45}, "ground_state": {"method": "r²SCAN+U", "program": "dft", "energy_above_hull_meV_per_atom": 93, "magnetic_order": "ferromagnetic"}, "notes_on_the_results": {"notes": ["HSE06 puts the conduction bottom at zone-boundary point k = (0, 0, 0.5), so the electrons' masses may differ from these.", "HSE06 puts the valence top near k = (0.13, 0.26, −0.58), so the holes' masses may differ from these.", "The gap of these bands, 0.84 eV, is well under HSE06's, 2.33, but HSE06 can overstate the gaps of such compounds, so either may be the nearer.", "The remaining notes are on the crystal's structure and ground state.", "In our tests on oxides of tetravalent or pentavalent Cr, so narrow a gap in r²SCAN with a U was typically a quarter of HSE06's. So it may be several times too narrow, though the only one that we could set against measurement was too wide."], "on_the_method": {"known_error": "We have no test on magnets or on bands as narrow as its electrons' and holes', whose masses depend strongly on the functional and the U, and whose real carriers often hop as small polarons."}}, "run_times": {"this_property": ["r²SCAN+U single point with band energies, 6 runs (10 atoms, 384 k-points, spin-polarised): from 23 s (bands at 1 k-point) to 57 s (bands at 320 k-points) on 16 vCPUs (AMD EPYC), summing to 3.9 min.", "BoltzTraP2, band interpolation and Boltzmann transport (10 atoms, 4 bands, 592 irreducible k-points): 16 s on 4 vCPUs (Intel Xeon).", "Together these used 63 vCPU-minutes."]}}